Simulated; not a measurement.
{"formula": "Zn4P6N12Se", "space_group": "I-43m", "property": "band gap", "method": {"name": "HSE06, without phonons or spin–orbit coupling, but for the values that name the coupling", "program": "dft"}, "structure": {"cell": {"a": 8.225}, "sites": [["Zn", "8c", 0.1716, 0.1716, 0.1716], ["P", "12d", 0.25, 0.5, 0], ["N", "24g", 0.141, 0.141, 0.4128], ["Se", "2a", 0, 0, 0]], "relaxed_in": "r²SCAN", "starting_structure": "a calculated one from the Open Quantum Materials Database"}, "values": {"band_gap_eV": 5.86, "gap_type": "indirect", "valence_top_at": "N", "conduction_bottom_at": "Γ", "least_direct_gap_eV": 5.93, "least_direct_gap_at": "Γ", "band_gap_with_spin_orbit_eV": 5.86}, "ground_state": {"method": "r²SCAN", "program": "dft", "energy_above_hull_meV_per_atom": 0, "band_gap_eV": 4.83, "magnetic_order": "none"}, "notes_on_the_results": {"notes": ["Spin–orbit coupling doesn't change the gap in r²SCAN on this structure, and so is taken not to change HSE06's."], "on_the_method": {"known_error": "In our tests on crystals other than halides to which it gave 4 to 6 eV, HSE06 missed 14 measured band gaps by 0.4 eV on average, nearly always too narrow, and 28 edges of absorption by as much, either way."}}, "run_times": {"this_property": ["HSE06 single point with band energies (23 atoms, 3×3×3 k-mesh, bands at 4 k-points): 42 s on 16 vCPUs (AMD EPYC).", "r²SCAN+SOC single point with band energies (23 atoms, 32 k-points, with a search for the band edges): 1.7 min on 16 vCPUs (AMD EPYC).", "Together these used 38 vCPU-minutes.", "Of these, the runs added for a study of the band edges with spin–orbit coupling used 27 vCPU-minutes."]}}